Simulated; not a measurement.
{"formula": "BaGe2As2", "space_group": "P4_2mc", "property": "point defect", "of": {"defect": "Si on As's site"}, "method": {"name": "r²SCAN+rVV10 supercell at one k-point, searched from several starting structures in PBEsol, corrected for its size, and set against HSE06's band edges", "program": "VASP 6.6.1, with our DFT code for the band edges and the permittivity, and pydefect 0.10.1 for the correction", "known_error": "Twenty-four acceptors' levels were 0.26 eV from measured ones on average, and mostly too deep; formation energies were 0.5 eV off for Schottky and Frenkel pairs, nearly all in halides, and a like calculation of neutral oxygen vacancies was 0.8 eV off."}, "notes": ["Charges from +1 to −3 were calculated, in a supercell of 60 atoms whose images lie 11.1 Å apart. There, at one mean-value k-point, away from Γ, VASP relaxed twelve defect structures with PBEsol, and then, with r²SCAN+rVV10, the best at each charge that the defect held. A relaxation stops, often at its first step in the second functional, once it is predicted to gain under 4 meV more in the first or 8 meV in the second, and that gain is counted. One that runs out of steps may have up to 50 meV left. The size correction (after Kumagai and Oba) uses a static permittivity of 17 to 21 by axis."], "caution": "Some of these results are doubtful; see the notes after them.", "structure": {"cell": {"a": 7.815, "c": 8.663}, "sites": [["Ba", "2a", 0, 0, 0], ["Ba", "2c", 0, 0.5, 0.023], ["Ge", "4e", 0.1633, 0.5, 0.6076], ["Ge", "4e", 0.3346, 0.5, 0.3673], ["As", "8f", 0.2307, 0.2457, 0.7555]], "relaxed_in": "r²SCAN+rVV10", "starting_structure": "a measured one from the Crystallography Open Database"}, "values": {"host_band_gap_eV": 0.7, "stable_charges": [0, -1], "transition_levels": [{"charges": "0/-1", "above_valence_band_eV": 0.11, "below_conduction_band_eV": 0.59}], "formation_energy_with_fermi_level_at_valence_band_top_eV": {"+1": 2.29, "0": 1.59, "-1": 1.69}, "formation_energy_with_fermi_level_in_mid_gap_eV": 1.34, "growth_for_these_energies": {"favours_the_defect": "most", "chemical_potentials_from_elements_at_0_K_eV": {"Si": -0.13, "As": -0.38}, "in_equilibrium_with": ["elemental Ge", "solid Ba₃Si₂As₄ from the Materials Project"]}, "unpaired_electrons": {"0": 1, "-1": 0}}, "ground_state": {"method": "r²SCAN+rVV10", "program": "our DFT code", "energy_above_hull_meV_per_atom": 0, "magnetic_order": "none"}, "notes_on_the_results": {"notes": ["Aligned by the mean electrostatic potential, HSE06's valence-band top lies 0.15 eV below r²SCAN+rVV10's, and its conduction-band bottom 0.23 eV above r²SCAN+rVV10's, whose gap is 0.32 eV with the supercell's settings. Unless it is said below, a deep level stays put while those edges move, so its depth changes by that edge's shift.", "At a charge of −1, it has 2 Ge at 2.36 Å, where As had 2 Ge at 2.42 Å. At a charge of 0, with one unpaired electron and 42% of the atoms' spin on one Si, it has 2 Ge at 2.39 Å, where As had 2 Ge at 2.42 Å.", "At a charge of +1, where it isn't stable, the last carriers may be the band's own, which only so small a cell holds near the defect. Only the nearest neighbours are listed, so longer bonds may be left out.", "The remaining notes are on the crystal's structure and ground state.", "In r²SCAN+rVV10, a gap as narrow as this crystal's is often half the real one, or less."]}, "run_times": {"this_property": ["Our DFT code, r²SCAN single point, 2 runs (20 atoms): 18 s (3×3×3 k-mesh) and 43 s (5×5×5 k-mesh) on 4 vCPUs (AMD EPYC).", "Our DFT code, r²SCAN single point with band energies, 2 runs (20 atoms, 48 k-points): 18 s (bands at 16 k-points) and 30 s (bands at 46 k-points) on 16 vCPUs (AMD EPYC).", "Our DFT code, r²SCAN single point with band energies (20 atoms, 32 k-points, bands at 4 k-points): 26 s on 4 vCPUs (AMD EPYC).", "Our DFT code, HSE06 single point with band energies (20 atoms, 32 k-points, bands at 1 k-point): 2.2 min on 32 vCPUs (AMD EPYC).", "Our DFT code, r²SCAN DFPT Γ-point phonons, permittivity and Born charges with their ground state (20 atoms, 5×5×5 k-mesh, further k-points of its own for the field's response): 7.5 min on 16 vCPUs (AMD EPYC).", "pydefect, finite-size charge corrections, 12 runs: 2 to 3 s each on 4 vCPUs, summing to 31 s.", "Its runs, timed or not, include those on the perfect crystal, and any on an element, but not those behind its hull of competing phases."]}}